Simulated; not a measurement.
{"formula": "Sr2AlNbO6", "space_group": "Fm-3m", "property": "the electronic and static permittivities, Born charges and optical vibrations at Γ", "method": {"name": "the dielectric response, starting from the crystal as relaxed in PBE+D3", "program": "our DFT code", "run_in": "PBE+D3", "as_run": ["Our DFT code calculated the response to a field and the vibrations at Γ by perturbation theory in PBE+D3, for the relaxed crystal."], "by_quantity": ["birefringence: PBE+D3, of the electrons alone, at long wavelengths; in size", "refractive index: PBE+D3, of the electrons alone, at long wavelengths"], "in_general": "Perturbation theory gives the electronic permittivity and, except in most magnets, the Born charges. Where it can't take the ground state's functional, another stands in. Harmonic vibrations give the ions' part. Against measurements, r²SCAN's electronic permittivity was typically 5% off (HSE06's 2%), at worst 31% high or 66% low, and the top frequency 3%. Across 120 crystals, r²SCAN's static permittivity was typically 4% off below 20, and 21% above. Our DFT code gives the electrons' response and force constants. A repeat uses VASP. Our own scripts take slopes where runs give only forces or Berry phases, impose symmetry and sum rules, find the modes, and apply Gonze and Lee's formulas."}, "notes": ["Our DFT code calculated the response to a field and the vibrations at Γ by perturbation theory in PBE+D3, for the relaxed crystal."], "caution": "Some of these results are doubtful; see the notes after them.", "structure": {"cell": {"a": 7.796}, "sites": [["Sr", "8c", 0.25, 0.25, 0.25], ["Al", "4a", 0, 0, 0], ["Nb", "4b", 0.5, 0.5, 0.5], ["O", "24e", 0.2455, 0, 0]], "relaxed_in": "PBE+D3", "starting_structure": "a calculated one from the Materials Cloud three-dimensional crystals database, as copied in the data set Massive Atomic Diversity"}, "values": {"electronic_permittivity": 4.58, "static_permittivity": null, "refractive_index": 2.141, "birefringence": 0, "lowest_optical_vibration_at_Γ_in_cm⁻¹": -43, "highest_vibration_at_Γ_without_the_longitudinal_shift_in_cm⁻¹": 833, "highest_vibration_at_Γ_with_the_longitudinal_shift_in_cm⁻¹": 833}, "notes_on_the_results": {"notes": ["Electronic permittivity ε∞, with the ions held: 4.58. Well below the gap and above the vibrations, the mean gives a refractive index of 2.141.", "Born charges in e, as means over directions: Sr +2.59, Al +4.13, Nb +6.23, O −2.59 (principal values −3.90, −1.93 and −1.93).", "The static permittivity is too unsure to count as a result. A vibration at Γ is imaginary, at 43i cm⁻¹, so in PBE+D3 the crystal would distort, unless zero-point motion or heat holds it. The ions' response holds only at a minimum. Moving the atoms along the vibration at 43i cm⁻¹ would lower the space group to I4/m, R-3 or C2/m, or further, depending on how its components are combined. As calculated, the static permittivity would be 27.8.", "Optical vibrations at Γ, without the longitudinal shift, in cm⁻¹: 43i (×3), 136 (×3), 144* (×3), 271 (×3), 298* (×3), 434* (×3), 447 (×3), 547 (×2), 628* (×3), 833. Those marked * are infrared-active. The lowest one's kinetic energy is 100% O, and the highest one's 100% O. With the field that a long polar wave brings, the polar vibrations reach 770 cm⁻¹ at most, so the highest frequency is still the 833 of one that isn't polar."], "on_the_method": {"caveats": ["The static permittivity is too unsure to count as a result. A vibration at Γ is imaginary, at 43i cm⁻¹, so in PBE+D3 the crystal would distort, unless zero-point motion or heat holds it."]}}, "run_times": {"this_calculation": ["Our DFT code, PBE+D3 DFPT Γ-point phonons, permittivity and Born charges with their ground state (10 atoms, 4×4×4 k-mesh, 4×4×4 k-mesh for the field's response in a reduced basis, 8×8×8 k-mesh for the sum of the electric susceptibility): 29 s on 4 vCPUs (AMD EPYC)."]}}